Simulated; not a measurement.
{"formula": "MgO", "space_group": "P6_3/mmc", "property": "Bader charges", "method": {"name": "r²SCAN, with Bader's analysis of the density", "program": "our DFT code", "known_error": "In our tests on over 100 crystals, our DFT code's and VASP's mean charges of an element differed by 0.01 e in the median, and by about 0.3 e at most, in perchlorates, where our DFT code's match a calculation with all the electrons."}, "notes": ["A Bader charge is not an oxidation state: in a salt it's usually smaller, and in an alloy it also counts how the atoms share the space.", "Our own script averages the atoms' charges, and gives any maximum of the density on a bond between two like atoms of a non-metal or metalloid to those atoms.", "The remaining notes are on the crystal's structure and ground state.", "The gap in r²SCAN is typically 20 to 30% too narrow, by our tests."], "structure": {"cell": {"a": 3.484, "c": 4.186}, "sites": [["Mg", "2c", "1/3", "2/3", 0.25], ["O", "2d", "1/3", "2/3", 0.75]], "relaxed_in": "r²SCAN", "starting_structure": "a calculated one from the Open Quantum Materials Database"}, "values": {"mean_charges_e": {"Mg": 1.74, "O": -1.74}, "mean_basin_volumes_Å3": {"Mg": 4.8, "O": 17.2}}, "ground_state": {"method": "r²SCAN", "program": "our DFT code", "energy_above_hull_meV_per_atom": 62, "magnetic_order": "none"}, "notes_on_the_results": {"notes": ["The remaining notes are on the crystal's structure and ground state.", "The crystal lies 62 meV per atom above another structure of this formula, a measured one (COD 9006768) in space group Fm-3m."]}, "run_times": {"this_property": ["Our DFT code, r²SCAN single point with Bader charges (4 atoms, 1,089 k-points): 3 s on 4 vCPUs (AMD EPYC)."]}}